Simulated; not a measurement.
{"formula": "K3NaSn3Se8", "space_group": "P4/nbm", "property": "band gap", "method": {"name": "HSE06, without phonons or spin–orbit coupling, but for the values that name the coupling", "program": "dft", "known_error": "In our tests on 150 semiconductors to which it gave 1 to 4 eV, HSE06 missed the measured gap by 0.3 eV on average, and was up to about 1 eV too narrow in ionic ones."}, "notes": ["The change that spin–orbit coupling makes to the gap is from HSE06 made self-consistent with it.", "In our tests on 16 gaps under 4 eV, HSE06 with the coupling was 0.2 eV narrower than measured on average, and it can be 1 eV narrower in an ionic crystal."], "values": {"band_gap_eV": 2.4, "gap_type": "direct", "valence_top_at": "Γ", "conduction_bottom_at": "Γ", "least_direct_gap_eV": 2.4, "band_gap_with_spin_orbit_eV": 2.29, "least_direct_gap_with_spin_orbit_eV": 2.29}, "measured": ["Measured on NaK3Sn3Se8 (tetragonal): band gap 2.2 eV."], "structure": {"origin_choice": 2, "cell": {"a": 8.1, "c": 13.712}, "sites": [["K", "2a", 0.25, 0.25, 0], ["K", "4g", 0.25, 0.25, 0.2743], ["Na", "2c", 0.75, 0.25, 0], ["Sn", "2d", 0.75, 0.25, 0.5], ["Sn", "4h", 0.75, 0.25, 0.2445], ["Se", "8m", 0.0671, 0.9329, 0.145], ["Se", "8m", 0.0837, 0.9163, 0.6232]], "relaxed_in": "r²SCAN+rVV10", "starting_structure": "a measured one from the Crystallography Open Database"}, "ground_state": {"method": "r²SCAN+rVV10", "program": "dft", "energy_above_hull_meV_per_atom": 0, "band_gap_eV": 1.84, "band_gap_with_spin_orbit_eV": 1.76, "magnetic_order": "none"}, "run_times": {"this_property": ["HSE06 single point with band energies (30 atoms, 18 k-points, bands at 5 k-points): 2.2 min on 32 vCPUs (Intel Xeon).", "HSE06 single point with band energies (30 atoms, 4 k-points, bands at 1 k-point): 24 s on 16 vCPUs (AMD EPYC).", "HSE06+SOC single point with band energies (30 atoms, 4 k-points, bands at 1 k-point): 2.7 min on 32 vCPUs (AMD EPYC).", "Together these used 2.7 vCPU-hours."]}}